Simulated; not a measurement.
{"formula": "Zr2Ru", "space_group": "Cmcm", "property": "relaxed structure and formation energy", "method": {"name": "r²SCAN", "program": "dft", "known_error": "On alloys and other crystals with few anions or none in our tests, it missed measured formation enthalpies by 0.05 eV per atom and volumes by 1.5% on average. Its competing phases and elements may have used any of our builds. Put on one zero, their energies agreed within 0.13 meV per atom in nine of ten, but about one magnetic run in fifty ended in another state."}, "notes": ["A learned potential took the relaxation's first steps, and DFT finished it. No distortion of lower symmetry was looked for, except any that an order of spins or orbitals brings, so the crystal may be unstable against one.", "The hull is built from a list of measured and predicted phases of these elements, in the same method. Most of those were relaxed by a learned potential and then loosely by DFT, which in a few left the potential's cell as it was.", "In our tests the cohesive energies of 22 transition metals missed by 0.4 eV per atom on average, and a compound carries its elements' errors in proportion.", "The states at the Fermi level are averaged over about 0.1 eV.", "A label such as Zr1 counts that element's sites, in the structure's order.", "The formation energy is relative to ω-Zr (lower in r²SCAN than its usual form) and hcp Ru."], "structure": {"cell": {"a": 3.311, "b": 14.355, "c": 4.813}, "sites": [["Zr", "4c", 0, 0.0766, 0.25], ["Zr", "4c", 0, 0.7672, 0.25], ["Ru", "4c", 0, 0.4216, 0.25]], "relaxed_in": "r²SCAN", "before_relaxation": {"source": "a calculated one from the Open Quantum Materials Database", "space_group": "Cmcm", "cell": {"a": 3.321, "b": 14.38, "c": 4.824}, "sites": [["Zr", "4c", 0, 0.0766, 0.25], ["Zr", "4c", 0, 0.7652, 0.25], ["Ru", "4c", 0, 0.4209, 0.25]]}}, "values": {"formation_energy_eV_per_atom": -0.451, "energy_above_hull_meV_per_atom": 29, "cohesive_energy_eV_per_atom": 6.34, "band_gap_eV": 0.0, "states_at_fermi_level_per_eV_per_atom": 0.68, "unenhanced_sommerfeld_coefficient_mJ_per_K2_per_mol_of_atoms": 1.61, "density_g_per_cm3": 8.23, "volume_Å3_per_atom": 19.06, "magnetic_order": "none", "dimensions_of_bonding": 3, "is_polar": false, "nearest_neighbours_Å": {"Zr–Ru": 2.77}, "neighbours": {"Zr1": "6 Ru (2 at 2.77 and 4 at 2.92 Å) and 8 Zr at 3.20 to 3.31 Å", "Zr2": "2 Ru at 2.77 Å and 10 Zr at 2.96 to 3.31 Å", "Ru": "8 Zr (4 at 2.77 and 4 at 2.92 Å)"}, "shortest_distances_of_other_pairs_Å": {"Ru–Ru": 3.29}, "lowest_mixture_of_other_formulas": [{"formula": "ZrRu", "space_group": "Pm-3m", "share_of_atoms": 0.667, "formation_energy_eV_per_atom": -0.72, "structure_is_from": "the Materials Project"}, {"formula": "Zr", "share_of_atoms": 0.333}], "energy_above_that_mixture_meV_per_atom": 29}, "notes_on_the_results": {"notes": ["Another structure of this formula, one from Alexandria in space group P4/mmm, lies 7 meV per atom below the crystal. That structure has a formation energy of −0.458 eV per atom and 19.1 Å³ per atom, and is listed with 6 atoms in its primitive cell. On its own mesh of k-points, that structure's gap is zero in r²SCAN.", "No lower state came from starting with parallel or opposed spins."]}, "run_times": {"relaxation_and_ground_state": ["The learned potential PET-MAD, first guess at the structure, which DFT may not use (6 atoms): 13 s on 4 vCPUs (AMD EPYC).", "r²SCAN single point, 8 runs: from 7 s (6 atoms, 288 k-points, light settings) to 42 s (12 atoms, 144 k-points, spin-polarised, light settings) on 4 vCPUs (AMD EPYC), summing to 2.1 min.", "r²SCAN single point, 3 runs (12 atoms, 144 k-points, spin-polarised, light settings): 10 to 18 s each on 16 vCPUs (AMD EPYC), summing to 40 s.", "r²SCAN relaxation (6 atoms, 360 k-points, 6 steps): 17 s on 4 vCPUs (AMD EPYC).", "r²SCAN single point with band energies (6 atoms, 360 k-points, bands at 319 k-points): 6 s on 16 vCPUs (AMD EPYC).", "Together these used 23 vCPU-minutes."]}}